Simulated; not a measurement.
{"material": "amorphous Zn₆₉In₂₄W₇ oxide", "nominal_atomic_percent": {"In": 10.62, "O": 55.75, "W": 3.1, "Zn": 30.53}, "how_its_cells_were_made": "The learned potential PET-MAD-S 1.6 cooled 6 melts of about 97 atoms (starting temperature 2800 to 3300 K) at 61 to 210 K/ps, with its pressure corrected to DFT's, to 45% of their starting temperature, and then to 300 K in a few ps. VASP, in r²SCAN+rVV10 without spin, then relaxed each glass's atoms and volume at 0 K. Springs kept the hot anions from pairing. So fast a quench leaves more disorder than a real glass has, and the composition may really crystallise or unmix.", "cell": "Number 4 of 6. One cell's values scatter about the glass's.", "atoms_in_the_cell": {"In": 10, "O": 53, "W": 3, "Zn": 29}, "structure": {"method": "A learned potential's quench, last relaxed in r²SCAN+rVV10 by our DFT code.", "cubic_cell_side_angstrom": 10.564, "positions_angstrom": {"In": [[3.62, 0.6, 6.16], [8.07, 5.57, 4.1], [8.33, 9.43, 3.4], [8.61, 5.57, 8.64], [4.7, 8.7, 1.09], [0.17, 7.13, 3.04], [5.8, 3.7, 1.44], [9.21, 9.54, 8.29], [3.8, 1.04, 1.28], [7.56, 0.66, 0.8]], "O": [[4.59, 9.18, 5.43], [1.82, 4.03, 10.44], [4.77, 7.83, 9.74], [6.49, 5.0, 2.91], [8.55, 0.6, 9.51], [7.61, 0.84, 2.93], [2.4, 6.86, 0.31], [2.93, 9.9, 0.32], [9.33, 0.5, 6.81], [5.74, 10.52, 0.01], [6.66, 7.07, 4.94], [8.61, 7.39, 2.93], [8.23, 5.72, 0.47], [9.46, 5.93, 6.8], [0.68, 3.42, 7.05], [10.32, 7.32, 0.95], [10.16, 10.31, 3.89], [6.85, 9.37, 7.55], [0.26, 6.05, 8.89], [8.47, 7.83, 9.41], [1.96, 1.51, 2.22], [10.19, 5.59, 4.24], [6.6, 5.24, 8.67], [2.71, 4.73, 3.17], [4.81, 2.41, 2.75], [7.34, 2.76, 0.46], [4.67, 5.19, 0.57], [10.33, 8.41, 6.63], [3.52, 4.99, 8.14], [5.64, 1.31, 5.5], [2.37, 10.5, 4.48], [1.67, 0.19, 6.99], [1.6, 8.5, 2.63], [5.06, 4.66, 5.44], [9.82, 1.73, 1.35], [1.61, 5.95, 6.09], [1.99, 7.8, 8.01], [4.22, 7.37, 2.86], [6.63, 2.16, 7.74], [8.04, 3.85, 5.31], [0.38, 9.53, 9.61], [1.07, 1.62, 9.33], [3.01, 2.63, 5.54], [7.35, 9.59, 5.16], [4.68, 10.15, 2.62], [4.13, 0.21, 8.17], [5.29, 7.27, 7.18], [4.48, 2.47, 10.46], [8.63, 9.39, 1.24], [9.33, 3.73, 9.34], [0.07, 2.73, 4.29], [6.62, 7.67, 1.05], [10.52, 4.5, 1.65]], "W": [[0.63, 6.88, 7.24], [6.08, 8.41, 6.05], [8.42, 7.55, 0.68]], "Zn": [[7.34, 0.65, 6.5], [3.99, 3.58, 4.11], [0.34, 1.54, 7.43], [9.41, 1.66, 3.3], [1.01, 2.77, 1.1], [8.98, 3.76, 0.8], [10.37, 0.63, 10.43], [5.77, 0.89, 3.65], [5.3, 1.54, 9.01], [2.19, 10.47, 8.95], [3.62, 4.06, 9.83], [0.42, 10.07, 5.66], [5.19, 6.06, 3.9], [9.87, 4.04, 5.87], [3.4, 8.97, 3.71], [3.27, 5.95, 1.79], [5.4, 9.43, 8.9], [6.35, 3.15, 5.89], [0.69, 3.58, 8.97], [0.81, 5.69, 0.25], [1.42, 8.55, 0.4], [5.28, 5.31, 7.26], [2.49, 4.17, 6.64], [3.25, 6.81, 9.07], [8.02, 2.43, 8.96], [5.92, 6.29, 10.14], [1.18, 10.37, 2.73], [1.77, 1.84, 4.26], [0.86, 4.29, 3.39]]}}, "density": {"method": "The volume that VASP's r²SCAN+rVV10 gave after the learned potential's quench.", "known_error": "It was 4% from the measured density (root mean square) in 45 oxide glasses and dense films.", "g_per_cm3": 6.26}, "thermal_conductivity": {"method": "Calculated by the harmonic theory of Allen and Feldman, in r²SCAN+rVV10 without spin, by our plane-wave PAW DFT code. That relaxed the cell's atoms again at its volume, to 0.003 eV/Å, and found its force constants by perturbation theory, at 500 eV and Γ. They were interpolated to 4×4×4 wavevectors, with the long-ranged forces of the Born charges. A mode's diffusivity sums its couplings to the others by the heat flux, and we gave that sum's delta function a Gaussian's standard deviation of 0.97 meV, which is four spacings of the lower half of the modes. The modes have Bose–Einstein statistics, and the structure is frozen at every temperature. Anharmonicity, the long free paths of sound waves, any electrons' heat and a film's interfaces are left out.", "known_error": "It usually reads low, and it failed its check on films. For about 55 bulk oxide glasses at room temperature, it gave a median 0.8 of the measured value, and 0.65 to 1.1 for eight in ten. About a quarter of those were measured as diffusivities, which we multiplied by our own heat capacities. For 19 oxide and nitride films the median was 0.8 too, but that range was 0.5 to 1.6, and it predicted the changes between one laboratory's films no better than assuming none. In–Zn and In–Ga–Zn oxides read 0.45 to 0.75, and no oxide of Hf or Zr could be checked. Other temperatures are nearly unchecked, and the cold values can be much lower still, as Si₃N₄'s was at 100 K.", "at_300_k_w_per_m_k": 0.744, "along_x_y_and_z_at_300_k_w_per_m_k": [0.729, 0.795, 0.709], "by_temperature_w_per_m_k": {"100 K": 0.434, "150 K": 0.561, "200 K": 0.647, "250 K": 0.705, "300 K": 0.744, "400 K": 0.792, "500 K": 0.817, "600 K": 0.832}}, "dielectric_response": {"method": "Perturbation theory in r²SCAN+rVV10 by our DFT code, on a shifted 2×2×2 mesh, with the ions' part from the harmonic modes at Γ. One soft mode can dominate that part in a cell.", "known_error": "These weren't themselves checked against measurements. In 356 oxide cells both constants were a median 2% above those of a method in VASP, whose static constant erred by about 25% against measured oxides. That one was 1.6 to 1.8 times too high for five of nine films with much La or Zr, and only 0.4 to 0.6 of the four highest measured constants, those of Nb₂O₅, SrTa₂O₆, LaLuO₃ and a bismuth borate.", "electronic_dielectric_constant": 4.48, "static_dielectric_constant": 16.7, "mean_born_charges_e": {"In": 3.27, "O": -2.12, "W": 5.7, "Zn": 2.15}}, "notes_on_the_results": {"remarks": ["1 of the 6 melts showed Bragg peaks at first, and ended amorphous only when cooled again, faster."]}, "run_times": ["r²SCAN+rVV10 relaxation, perturbation theory with a field and Allen–Feldman sums in our DFT code (95 atoms): 530 s on 16 vCPUs (AMD EPYC)."]}